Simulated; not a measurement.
{"formula": "K3Ta2AsS11", "space_group": "Cc", "property": "relaxed structure and ground state", "method": {"name": "vdW-DF2", "program": "VASP 6.6.1", "in_general": "The crystal is relaxed with density functional theory in VASP, a plane-wave PAW code, using vdW-DF2, a nonlocal van der Waals functional, with spin. DFT starts from a learned potential's guess (PET-MAD or PET-OMat) where that lies near the starting structure, and from the starting structure too where the guess goes far. A few collinear magnetic orders are tried wherever a moment survives, and the relaxation keeps the starting symmetry unless such an order lowers it. All this is at 0 K, for perfectly ordered crystals, without zero-point energy, spin–orbit coupling or a Hubbard U. VASP gives the energies, forces and stresses, and our own optimiser moves the atoms and the cell, with the stress corrected for the finite cutoff."}, "structure": {"cell": {"a": 14.814, "b": 12.816, "c": 9.841, "beta": 100.67}, "sites": [["K", "4a", 0, 0.0686, 0], ["K", "4a", 0.134, 0.41, 0.7604], ["K", "4a", 0.2423, 0.0695, 0.6585], ["Ta", "4a", 0.1985, 0.2305, 0.2833], ["Ta", "4a", 0.3934, 0.2883, 0.103], ["As", "4a", 0.4608, 0.1378, 0.838], ["S", "4a", 0.0405, 0.1694, 0.6899], ["S", "4a", 0.0976, 0.303, 0.071], ["S", "4a", 0.1198, 0.3578, 0.4241], ["S", "4a", 0.1293, 0.0819, 0.3348], ["S", "4a", 0.2043, 0.2003, 0.0301], ["S", "4a", 0.3092, 0.4561, 0.0382], ["S", "4a", 0.3125, 0.4089, 0.2453], ["S", "4a", 0.3308, 0.2498, 0.486], ["S", "4a", 0.3658, 0.1632, 0.3175], ["S", "4a", 0.3983, 0.3023, 0.847], ["S", "4a", 0.4117, 0.0923, 0.0444]], "relaxed_in": "vdW-DF2", "starting_structure": "a measured one from the Crystallography Open Database", "before_relaxation": {"space_group": "Cc", "cell": {"a": 14.257, "b": 12.415, "c": 9.451, "beta": 100.12}, "sites": [["K", "4a", 0, 0.0671, 0], ["K", "4a", 0.1236, 0.4172, 0.7559], ["K", "4a", 0.2477, 0.0752, 0.6657], ["Ta", "4a", 0.2015, 0.2287, 0.2781], ["Ta", "4a", 0.3895, 0.2894, 0.094], ["As", "4a", 0.4659, 0.1484, 0.8279], ["S", "4a", 0.0386, 0.1686, 0.6828], ["S", "4a", 0.0967, 0.3052, 0.0686], ["S", "4a", 0.1202, 0.3489, 0.4289], ["S", "4a", 0.1321, 0.0787, 0.3321], ["S", "4a", 0.2045, 0.2043, 0.0201], ["S", "4a", 0.3028, 0.4581, 0.035], ["S", "4a", 0.3089, 0.4073, 0.2439], ["S", "4a", 0.336, 0.2475, 0.4804], ["S", "4a", 0.3691, 0.1612, 0.3073], ["S", "4a", 0.3999, 0.3108, 0.8359], ["S", "4a", 0.4057, 0.0947, 0.0237]]}}, "values": {"volume_Å3_per_atom": 27.0, "density_g_per_cm3": 3.28, "formation_energy_eV_per_atom": -0.96, "band_gap_eV": 1.81, "least_direct_gap_eV": 1.84, "magnetic_order": "none"}, "measured": ["Measured at 100 K: a = 14.257 Å, b = 12.415 Å, c = 9.451 Å and β = 100.12° (Bera et al., Journal of the American Chemical Society, 2008; COD 4101693). The relaxed volume is 11.5% larger. In the measured cell, the relaxed fractional coordinates put every atom within 0.17 Å of its measured place. One K atom's nearest As in the measured crystal lies at 3.78 Å, and in the relaxed one those two lie 4.05 Å apart. Either the calculation or the measurement may be at fault, since published coordinates are often much less sure than the cell."], "notes_on_the_results": {"notes": ["Relaxed K₃Ta₂AsS₁₁: space group Cc, 34 atoms in the primitive cell, 27.00 Å³ per atom, 3.28 g/cm³", "Neighbours: K1 has 10 S at 3.26 to 3.92 Å [2 more S at 4.20 to 4.31 Å]. K2 has 12 S at 3.34 to 4.22 Å and 1 As at 4.05 Å [1 more As at 4.50 Å]. K3 has 7 S at 3.26 to 3.69 Å and 1 As at 3.50 Å [1 more S at 4.01 Å]. Ta1 has 7 S (6 at 2.26 to 2.59 and 1 at 2.91 Å) [distorted TaS₇ pentagonal bipyramid]. Ta2 has 7 S at 2.26 to 2.98 Å [distorted TaS₇ pentagonal bipyramid]. As has 3 S (1 at 2.31 and 2 at 2.35 Å) and 2 K at 3.50 and 4.05 Å. S1 and S4 have 1 Ta at 2.26 Å and 4 K at 3.26 to 3.57 Å. S2, S6 and S8 have 1 S at 2.12 to 2.15 Å, 1 Ta at 2.51 to 2.54 Å (S–S–Ta 65 to 67°) and 2 K at 3.26 to 3.48 Å. S3 and S11 have 1 As at 2.35 Å, 1 Ta at 2.56 to 2.60 Å (As–S–Ta 91 to 110°) and 2 K at 3.34 to 3.59 Å. S5 has 1 S at 2.15 Å, 2 Ta at 2.54 and 2.98 Å and 3 K (1 at 3.43, 1 at 3.69 and 1 at 3.79 Å). S7 has 1 S at 2.12 Å, 2 Ta at 2.53 and 2.91 Å and 2 K at 3.39 and 3.54 Å. S9 has 1 S at 2.14 Å, 2 Ta at 2.59 and 2.74 Å and 1 K at 3.69 Å. S10 has 1 As at 2.31 Å, 1 Ta at 2.54 Å (As–S–Ta 93°) and 3 K (1 at 3.92, 1 at 4.01 and 1 at 4.09 Å). The shortest Ta–Ta distance is 3.73 Å.", "Formation energy: −0.960 eV per atom, from bcc K (space group Im-3m), bcc Ta (space group Im-3m), grey As (space group R-3m) and orthorhombic S₈ (space group Fddd).", "Magnetism: no moments survive from a start with parallel spins.", "Band gap (vdW-DF2): 1.81 eV, indirect, from a point near k = (0, 0.6, 0) to a point near k = (0.87, 0.07, −0.53). The least direct gap is 1.84 eV, at a point near k = (0.2, 0.61, −0.31). Here k is in the reciprocal axes of the conventional cell."]}, "run_times": {"this_calculation": ["The learned potential PET-MAD, first guess at the structure, which DFT may not use (34 atoms): 16 s on 4 vCPUs (AMD EPYC).", "VASP, vdW-DF2 single point, 2 runs (34 atoms): 4.2 min (9 k-points, spin-polarised, light settings) and 5.7 min (24 k-points) on 32 vCPUs.", "The learned potential PET-OMat, finite-difference Hessian to precondition DFT's relaxation (34 atoms): 23 s on 4 vCPUs (AMD EPYC).", "VASP, vdW-DF2 relaxation (34 atoms, 9 k-points, 6 steps): 9.5 min on 32 vCPUs (AMD EPYC).", "VASP, vdW-DF2 single point with band energies (34 atoms, 12 k-points, bands at 119 k-points): 31 min on 32 vCPUs (Intel Xeon).", "Together these used 27 vCPU-hours."]}}